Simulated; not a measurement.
{"series": "Mo(acac)3* + O* → Mo(CH3C(O)CC(CH3)O)(acac)2* + OH* (acac is acetylacetonate, C5H7O2) on Mo(110)", "what_changes": "the layer that covers the face", "about": "These values are gathered from the members' own records, and the series may have further members that aren't given here. A pair of members is compared in the methods that have both. The methods disagree on it if two put it in opposite orders, each by more than any stated margin, and it's otherwise too close to tell if one is within that margin. Signs are counted likewise. A percentage is null where the mean size is within the margin. Agreement between methods doesn't show that they're right.", "quantities": [{"quantity": "the top above the reactants, in eV", "methods_and_checks": ["Plane-wave PAW DFT. rev-vdW-DF2 made the structures and vibrations, from starts that learned potentials proposed, and r²SCAN+rVV10, optB88-vdW and RPBE are single points on those structures. optB88-vdW is close kin to rev-vdW-DF2, so their agreement shows little. RPBE has no dispersion, so it binds large fragments too weakly, to the slab and to each other. A star marks what is adsorbed. Energies are electronic, with no zero-point energy unless they say so. PET-MAD ran with D3 dispersion. A covered cell keeps its whole layer, and no barrier to getting through that is counted. Against 15 barriers of small molecules on Ru, Rh, Ir and NiAl, derived from measurements (three are those of functionals that match molecular beams, one of them RPBE), the mean absolute error was 0.41 eV (46% of the mean size) in rev-vdW-DF2, 0.50 (55%) in r²SCAN+rVV10, 0.35 (39%) in optB88-vdW and 0.16 (18%) in RPBE. On average rev-vdW-DF2 put the 7 from the gas 0.56 eV (77%) too low, the 5 splittings on the surface 0.29 eV (31%) too low and the 3 recombinations 0.28 eV (22%) too high. In rev-vdW-DF2, 29 differences between them of over 0.2 eV (0.87 on average) were 58% off, and 86% had the right sign. So rev-vdW-DF2 missed our pass mark (0.2 eV and 25%, with differences under 50% off and 85% right in sign). RPBE met it. Trends between faces are barely tested. No measured case had a halogen, a precursor or a large ligand, or was on Mo or a silicide. That check is of clean faces. Among spectators only two values were checked, water's binding among O on Ru and CO's barrier to burning among O on Rh (with 0.44 of a layer, against the measured 0.5), and the mean absolute error was 0.18 eV (20% of the mean size) in rev-vdW-DF2, 0.33 (37%) in r²SCAN+rVV10, 0.18 (21%) in optB88-vdW and 0.27 (30%) in RPBE. These are too few for a pass."], "members": [{"member": "none", "rev-vdW-DF2": 1.73, "r²SCAN+rVV10": 1.79, "optB88-vdW": 1.77, "RPBE": 1.8}, {"member": "O*, 12 in the cell, or 6.8 a nm²", "note": "Its own record lists doubts.", "rev-vdW-DF2": 2.17, "r²SCAN+rVV10": 2.3, "optB88-vdW": 2.2, "RPBE": 1.95}], "agreement": {"margin": 0.05, "all methods but RPBE": {"on_each_member's_sign": {"agree": 2, "disagree": 0}, "on_each_pair's_order": {"agree": 1, "disagree": 0}}, "all methods": {"on_each_member's_sign": {"agree": 2, "disagree": 0}, "on_each_pair's_order": {"agree": 1, "disagree": 0}}, "r²SCAN+rVV10 against rev-vdW-DF2": {"on_each_member's_sign": {"agree": 2, "disagree": 0}, "on_each_pair's_order": {"agree": 1, "disagree": 0}, "mean_difference": 0.095, "mean_absolute_difference_as_percent_of_the_mean_size": 4.9, "mean_absolute_difference_in_changes_between_members_as_percent_of_their_mean_size": 15.9}, "optB88-vdW against rev-vdW-DF2": {"on_each_member's_sign": {"agree": 2, "disagree": 0}, "on_each_pair's_order": {"agree": 1, "disagree": 0}, "mean_difference": 0.035, "mean_absolute_difference_as_percent_of_the_mean_size": 1.8, "mean_absolute_difference_in_changes_between_members_as_percent_of_their_mean_size": 2.3}, "RPBE against rev-vdW-DF2": {"on_each_member's_sign": {"agree": 2, "disagree": 0}, "on_each_pair's_order": {"agree": 1, "disagree": 0}, "mean_difference": -0.075, "mean_absolute_difference_as_percent_of_the_mean_size": 7.4, "mean_absolute_difference_in_changes_between_members_as_percent_of_their_mean_size": 65.9}}}]}